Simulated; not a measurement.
{"series": "dissociative adsorption, as the crystal changes (reaction: H₂O(g) → OH* + H*; face: (0001)-2×2 with metal adatoms; cover of the other sites: none; site: an adatom and the nearest rest atom)", "what_changes": "the crystal", "about": "These values are gathered from the members' own records, and the series may have further members that aren't given here. A pair of members is compared in the methods that have both. The methods disagree on it if two put it in opposite orders, each by more than any stated margin, and it's otherwise too close to tell if one is within that margin. Signs are counted likewise. A percentage is null where the mean size is within the margin. Agreement between methods doesn't show that they're right.", "quantities": [{"quantity": "the barrier from the lowest earlier minimum on the surface to the saddle, in eV", "methods_and_checks": ["Plane-wave PAW DFT on slabs in the DFT code, with no zero-point terms. A learned potential proposed the structures, r²SCAN+rVV10 converged them, and any other method is a single point on those. This sort of step missed our check against measurements. Against 3 measured activation energies of hydrides' and HCl's sticking on Si(001) and Ge(001), with zero-point terms added and the lowest of our mechanisms for each, r²SCAN+rVV10 was off by 0.33 eV on average (98% of their mean size), and too low in each. On the same structures the error was 0.26 eV (77%) in HSE06-D3(BJ), 0.21 eV (62%) in rev-vdW-DF2, 0.19 eV (57%) in RPBE. An apparent activation energy of sticking is only a rough measure of the saddle's energy from the gas. RPBE has no dispersion term, so can put a state that dispersion binds, as it does a large adsorbed molecule, far too high. The methods' agreement is therefore also counted without it."], "members": [{"member": "GaN, at an adatom and the nearest rest atom (bare Ga and bare Ga)", "r²SCAN+rVV10": 0.65, "HSE06-D3(BJ)": 0.73, "rev-vdW-DF2": 0.59, "RPBE": 0.64}, {"member": "InN, at an adatom and the nearest rest atom (bare In and bare In)", "r²SCAN+rVV10": 0.94, "HSE06-D3(BJ)": 1.06, "rev-vdW-DF2": 0.86, "RPBE": 0.93}], "agreement": {"margin": 0.03, "all methods but RPBE": {"on_each_member's_sign": {"agree": 2, "disagree": 0}, "on_each_pair's_order": {"agree": 1, "disagree": 0}}, "all methods": {"on_each_member's_sign": {"agree": 2, "disagree": 0}, "on_each_pair's_order": {"agree": 1, "disagree": 0}}, "HSE06-D3(BJ) against r²SCAN+rVV10": {"on_each_member's_sign": {"agree": 2, "disagree": 0}, "on_each_pair's_order": {"agree": 1, "disagree": 0}, "mean_difference": 0.1, "mean_absolute_difference_as_percent_of_the_mean_size": 12.6, "mean_absolute_difference_in_changes_between_members_as_percent_of_their_mean_size": 13.8}, "rev-vdW-DF2 against r²SCAN+rVV10": {"on_each_member's_sign": {"agree": 2, "disagree": 0}, "on_each_pair's_order": {"agree": 1, "disagree": 0}, "mean_difference": -0.07, "mean_absolute_difference_as_percent_of_the_mean_size": 8.8, "mean_absolute_difference_in_changes_between_members_as_percent_of_their_mean_size": 6.9}, "RPBE against r²SCAN+rVV10": {"on_each_member's_sign": {"agree": 2, "disagree": 0}, "on_each_pair's_order": {"agree": 1, "disagree": 0}, "mean_difference": -0.01, "mean_absolute_difference_as_percent_of_the_mean_size": 1.3, "mean_absolute_difference_in_changes_between_members_as_percent_of_their_mean_size": 0.0}}}, {"quantity": "the largest rise on the whole way from the reactants to the products, any desorption included, in eV", "methods_and_checks": ["Plane-wave PAW DFT on slabs in the DFT code, with no zero-point terms. A learned potential proposed the structures, r²SCAN+rVV10 converged them, and any other method is a single point on those. This sort of step missed our check against measurements. Against 3 measured activation energies of hydrides' and HCl's sticking on Si(001) and Ge(001), with zero-point terms added and the lowest of our mechanisms for each, r²SCAN+rVV10 was off by 0.33 eV on average (98% of their mean size), and too low in each. On the same structures the error was 0.26 eV (77%) in HSE06-D3(BJ), 0.21 eV (62%) in rev-vdW-DF2, 0.19 eV (57%) in RPBE. An apparent activation energy of sticking is only a rough measure of the saddle's energy from the gas. RPBE has no dispersion term, so can put a state that dispersion binds, as it does a large adsorbed molecule, far too high. The methods' agreement is therefore also counted without it."], "members": [{"member": "GaN, at an adatom and the nearest rest atom (bare Ga and bare Ga)", "r²SCAN+rVV10": 0.65, "HSE06-D3(BJ)": 0.73, "rev-vdW-DF2": 0.59, "RPBE": 0.64}, {"member": "InN, at an adatom and the nearest rest atom (bare In and bare In)", "r²SCAN+rVV10": 0.94, "HSE06-D3(BJ)": 1.06, "rev-vdW-DF2": 0.86, "RPBE": 0.93}], "agreement": {"margin": 0.03, "all methods but RPBE": {"on_each_member's_sign": {"agree": 2, "disagree": 0}, "on_each_pair's_order": {"agree": 1, "disagree": 0}}, "all methods": {"on_each_member's_sign": {"agree": 2, "disagree": 0}, "on_each_pair's_order": {"agree": 1, "disagree": 0}}, "HSE06-D3(BJ) against r²SCAN+rVV10": {"on_each_member's_sign": {"agree": 2, "disagree": 0}, "on_each_pair's_order": {"agree": 1, "disagree": 0}, "mean_difference": 0.1, "mean_absolute_difference_as_percent_of_the_mean_size": 12.6, "mean_absolute_difference_in_changes_between_members_as_percent_of_their_mean_size": 13.8}, "rev-vdW-DF2 against r²SCAN+rVV10": {"on_each_member's_sign": {"agree": 2, "disagree": 0}, "on_each_pair's_order": {"agree": 1, "disagree": 0}, "mean_difference": -0.07, "mean_absolute_difference_as_percent_of_the_mean_size": 8.8, "mean_absolute_difference_in_changes_between_members_as_percent_of_their_mean_size": 6.9}, "RPBE against r²SCAN+rVV10": {"on_each_member's_sign": {"agree": 2, "disagree": 0}, "on_each_pair's_order": {"agree": 1, "disagree": 0}, "mean_difference": -0.01, "mean_absolute_difference_as_percent_of_the_mean_size": 1.3, "mean_absolute_difference_in_changes_between_members_as_percent_of_their_mean_size": 0.0}}}, {"quantity": "the saddle's energy from the gas, in eV", "methods_and_checks": ["Plane-wave PAW DFT on slabs in the DFT code, with no zero-point terms. A learned potential proposed the structures, r²SCAN+rVV10 converged them, and any other method is a single point on those. This sort of step missed our check against measurements. Against 3 measured activation energies of hydrides' and HCl's sticking on Si(001) and Ge(001), with zero-point terms added and the lowest of our mechanisms for each, r²SCAN+rVV10 was off by 0.33 eV on average (98% of their mean size), and too low in each. On the same structures the error was 0.26 eV (77%) in HSE06-D3(BJ), 0.21 eV (62%) in rev-vdW-DF2, 0.19 eV (57%) in RPBE. An apparent activation energy of sticking is only a rough measure of the saddle's energy from the gas. RPBE has no dispersion term, so can put a state that dispersion binds, as it does a large adsorbed molecule, far too high. The methods' agreement is therefore also counted without it."], "members": [{"member": "GaN, at an adatom and the nearest rest atom (bare Ga and bare Ga)", "r²SCAN+rVV10": -0.74, "HSE06-D3(BJ)": -0.59, "rev-vdW-DF2": -0.55, "RPBE": -0.02}, {"member": "InN, at an adatom and the nearest rest atom (bare In and bare In)", "r²SCAN+rVV10": -0.12, "HSE06-D3(BJ)": 0.04, "rev-vdW-DF2": 0.03, "RPBE": 0.48}], "agreement": {"margin": 0.03, "all methods but RPBE": {"on_each_member's_sign": {"agree": 1, "disagree": 1}, "on_each_pair's_order": {"agree": 1, "disagree": 0}}, "all methods": {"on_each_member's_sign": {"agree": 0, "disagree": 1, "too_close_to_tell": 1}, "on_each_pair's_order": {"agree": 1, "disagree": 0}}, "HSE06-D3(BJ) against r²SCAN+rVV10": {"on_each_member's_sign": {"agree": 1, "disagree": 1}, "on_each_pair's_order": {"agree": 1, "disagree": 0}, "mean_difference": 0.155, "mean_absolute_difference_as_percent_of_the_mean_size": 36.0, "mean_absolute_difference_in_changes_between_members_as_percent_of_their_mean_size": 1.6}, "rev-vdW-DF2 against r²SCAN+rVV10": {"on_each_member's_sign": {"agree": 1, "disagree": 0, "too_close_to_tell": 1}, "on_each_pair's_order": {"agree": 1, "disagree": 0}, "mean_difference": 0.17, "mean_absolute_difference_as_percent_of_the_mean_size": 39.5, "mean_absolute_difference_in_changes_between_members_as_percent_of_their_mean_size": 6.5}, "RPBE against r²SCAN+rVV10": {"on_each_member's_sign": {"agree": 0, "disagree": 1, "too_close_to_tell": 1}, "on_each_pair's_order": {"agree": 1, "disagree": 0}, "mean_difference": 0.66, "mean_absolute_difference_as_percent_of_the_mean_size": 153.5, "mean_absolute_difference_in_changes_between_members_as_percent_of_their_mean_size": 19.4}}}, {"quantity": "the adsorption energy, in eV", "methods_and_checks": ["Plane-wave PAW DFT on slabs in the DFT code, with no zero-point terms. A learned potential proposed the structures, r²SCAN+rVV10 converged them, and any other method is a single point on those. This sort of step missed our check against measurements. Against 3 measured activation energies of hydrides' and HCl's sticking on Si(001) and Ge(001), with zero-point terms added and the lowest of our mechanisms for each, r²SCAN+rVV10 was off by 0.33 eV on average (98% of their mean size), and too low in each. On the same structures the error was 0.26 eV (77%) in HSE06-D3(BJ), 0.21 eV (62%) in rev-vdW-DF2, 0.19 eV (57%) in RPBE. An apparent activation energy of sticking is only a rough measure of the saddle's energy from the gas. RPBE has no dispersion term, so can put a state that dispersion binds, as it does a large adsorbed molecule, far too high. The methods' agreement is therefore also counted without it."], "members": [{"member": "GaN, at an adatom and the nearest rest atom (bare Ga and bare Ga)", "r²SCAN+rVV10": -1.39, "HSE06-D3(BJ)": -1.32, "rev-vdW-DF2": -1.14, "RPBE": -0.66}, {"member": "InN, at an adatom and the nearest rest atom (bare In and bare In)", "r²SCAN+rVV10": -1.05, "HSE06-D3(BJ)": -1.02, "rev-vdW-DF2": -0.83, "RPBE": -0.45}], "agreement": {"margin": 0.03, "all methods but RPBE": {"on_each_member's_sign": {"agree": 2, "disagree": 0}, "on_each_pair's_order": {"agree": 1, "disagree": 0}}, "all methods": {"on_each_member's_sign": {"agree": 2, "disagree": 0}, "on_each_pair's_order": {"agree": 1, "disagree": 0}}, "HSE06-D3(BJ) against r²SCAN+rVV10": {"on_each_member's_sign": {"agree": 2, "disagree": 0}, "on_each_pair's_order": {"agree": 1, "disagree": 0}, "mean_difference": 0.05, "mean_absolute_difference_as_percent_of_the_mean_size": 4.1, "mean_absolute_difference_in_changes_between_members_as_percent_of_their_mean_size": 11.8}, "rev-vdW-DF2 against r²SCAN+rVV10": {"on_each_member's_sign": {"agree": 2, "disagree": 0}, "on_each_pair's_order": {"agree": 1, "disagree": 0}, "mean_difference": 0.235, "mean_absolute_difference_as_percent_of_the_mean_size": 19.3, "mean_absolute_difference_in_changes_between_members_as_percent_of_their_mean_size": 8.8}, "RPBE against r²SCAN+rVV10": {"on_each_member's_sign": {"agree": 2, "disagree": 0}, "on_each_pair's_order": {"agree": 1, "disagree": 0}, "mean_difference": 0.665, "mean_absolute_difference_as_percent_of_the_mean_size": 54.5, "mean_absolute_difference_in_changes_between_members_as_percent_of_their_mean_size": 38.2}}}, {"quantity": "the reaction energy, in eV", "methods_and_checks": ["Plane-wave PAW DFT on slabs in the DFT code, with no zero-point terms. A learned potential proposed the structures, r²SCAN+rVV10 converged them, and any other method is a single point on those. This sort of step missed our check against measurements. Against 3 measured activation energies of hydrides' and HCl's sticking on Si(001) and Ge(001), with zero-point terms added and the lowest of our mechanisms for each, r²SCAN+rVV10 was off by 0.33 eV on average (98% of their mean size), and too low in each. On the same structures the error was 0.26 eV (77%) in HSE06-D3(BJ), 0.21 eV (62%) in rev-vdW-DF2, 0.19 eV (57%) in RPBE. An apparent activation energy of sticking is only a rough measure of the saddle's energy from the gas. RPBE has no dispersion term, so can put a state that dispersion binds, as it does a large adsorbed molecule, far too high. The methods' agreement is therefore also counted without it."], "members": [{"member": "GaN, at an adatom and the nearest rest atom (bare Ga and bare Ga)", "r²SCAN+rVV10": -1.75, "HSE06-D3(BJ)": -1.64, "rev-vdW-DF2": -1.48, "RPBE": -0.99}, {"member": "InN, at an adatom and the nearest rest atom (bare In and bare In)", "note": "The program warned of one of its states in HSE06-D3(BJ).", "r²SCAN+rVV10": -1.71, "HSE06-D3(BJ)": -1.57, "rev-vdW-DF2": -1.52, "RPBE": -1.08}], "agreement": {"margin": 0.03, "all methods but RPBE": {"on_each_member's_sign": {"agree": 2, "disagree": 0}, "on_each_pair's_order": {"agree": 0, "disagree": 1}}, "all methods": {"on_each_member's_sign": {"agree": 2, "disagree": 0}, "on_each_pair's_order": {"agree": 0, "disagree": 1}}, "HSE06-D3(BJ) against r²SCAN+rVV10": {"on_each_member's_sign": {"agree": 2, "disagree": 0}, "on_each_pair's_order": {"agree": 1, "disagree": 0}, "mean_difference": 0.125, "mean_absolute_difference_as_percent_of_the_mean_size": 7.2, "mean_absolute_difference_in_changes_between_members_as_percent_of_their_mean_size": 75.0}, "rev-vdW-DF2 against r²SCAN+rVV10": {"on_each_member's_sign": {"agree": 2, "disagree": 0}, "on_each_pair's_order": {"agree": 0, "disagree": 1}, "mean_difference": 0.23, "mean_absolute_difference_as_percent_of_the_mean_size": 13.3, "mean_absolute_difference_in_changes_between_members_as_percent_of_their_mean_size": 200.0}, "RPBE against r²SCAN+rVV10": {"on_each_member's_sign": {"agree": 2, "disagree": 0}, "on_each_pair's_order": {"agree": 0, "disagree": 1}, "mean_difference": 0.695, "mean_absolute_difference_as_percent_of_the_mean_size": 40.2, "mean_absolute_difference_in_changes_between_members_as_percent_of_their_mean_size": 325.0}}}]}